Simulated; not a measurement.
{"formula": "MnIr3", "space_group": "P6_3/mmc", "property": "magnetic moments under pressure", "method": {"name": "r²SCAN, from cells of slightly less and more volume with the shape and atoms relaxed, at 0 K", "program": "dft", "known_error": "In our tests of r²SCAN on three strongly magnetic metals, the net moment's fall with pressure was within 12% of the measured one in two of them, but three times too small in YFe₂, and in 29 crystals whose d ln m/d ln V was 1 or more, another meta-GGA found no magnetic order in half, and typically differed by a factor of two in the rest."}, "notes": ["The values leave out spin–orbit coupling.", "The remaining notes are on the crystal's structure and ground state.", "r²SCAN can give a metal moments that are too large, or that the real one lacks, and can choose the wrong order."], "caution": "The crystal's structure or ground state is in some doubt; see the notes after the results.", "structure": {"cell": {"a": 5.441, "c": 4.333}, "sites": [["Mn", "2c", "1/3", "2/3", 0.25], ["Ir", "6h", 0.8317, 0.6634, 0.25]], "relaxed_in": "r²SCAN", "starting_structure": "a calculated one from the Materials Project"}, "values": {"log_moment_slope_with_log_volume": 1.44, "hydrostatic_bulk_modulus_GPa": 280}, "ground_state": {"method": "r²SCAN", "program": "dft", "energy_above_hull_meV_per_atom": 54, "magnetic_order": "antiferromagnetic"}, "notes_on_the_results": {"notes": ["With 2% less and more volume (steps of 0.02 in ln V), and the shape and atoms relaxed, in the same magnetic order, the pressure changes by +5.88 and −5.33 GPa, which is a bulk modulus of 280 GPa. Each 1% of volume changes a by 0.34% and c by 0.32%.", "The integral of the spin density's size, which is 1.05 μB per atom, changes by −2.94% when squeezed and by +2.80% when stretched, so d ln m/d ln V is 1.44.", "The remaining notes are on the crystal's structure and ground state.", "Another structure of this formula, one built by analogy with a form of FeIr₃, in space group I4/mmm, lies 38 meV per atom below the crystal.", "In its magnetic order, a distortion shifts atoms by up to 0.03 Å, which is averaged out in the structure that is given."]}, "run_times": {"this_property": ["r²SCAN relaxation in a fixed cell, 6 runs (32 atoms, 216 k-points, spin-polarised): from 97 s (4 steps) to 2.8 min (6 steps) on 16 vCPUs (AMD EPYC), summing to 13 min."]}}